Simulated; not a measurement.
{"formula": "CuGaS2", "space_group": "I-42d", "property": "point defect", "of": {"defect": "S on Ga's site"}, "method": {"name": "HSE06 supercell at one k-point, with the atoms held where r²SCAN left them after a search in PBEsol, and corrected for its size", "program": "VASP 6.6.1, with our DFT code for the band gap and the permittivities, and pydefect 0.10.1 for the correction", "known_error": "This sort of defect wasn't checked systematically, but donors' levels deeper than 0.1 eV were 0.3 eV from measured ones on average, and anion vacancies' 0.5 eV."}, "notes": ["Charges from +3 to −3 were calculated, in a supercell of 48 atoms whose images lie 9.9 Å apart. There, at one mean-value k-point, away from Γ, VASP relaxed 22 defect structures with PBEsol, and then, with r²SCAN, the best at each charge that the defect held. A relaxation stops, often at its first step in the second functional, once it is predicted to gain under 4 meV more in the first or 8 meV in the second, and that gain is counted. One that runs out of steps may have up to 50 meV left. The size correction (after Kumagai and Oba) uses a static permittivity of 9.5 to 10.2 by axis.", "Only the nearest neighbours are listed, so longer bonds may be left out.", "The remaining notes are on the crystal's structure and ground state.", "r²SCAN puts Cu's and Ag's filled d levels too high, so such a compound's gap is typically 0.6 to 1.1 eV too narrow, and can close."], "caution": "Some of these results are doubtful; see the notes after them.", "values": {"host_band_gap_eV": 2.15, "stable_charges": [0, -1, -2, -3], "transition_levels": [{"charges": "0/-1", "above_valence_band_eV": 0.71, "below_conduction_band_eV": 1.44}, {"charges": "-1/-2", "above_valence_band_eV": 1.75, "below_conduction_band_eV": 0.4}, {"charges": "-2/-3", "above_valence_band_eV": 1.92, "below_conduction_band_eV": 0.22}]}, "structure": {"cell": {"a": 5.319, "c": 10.511}, "sites": [["Cu", "4a", 0, 0, 0], ["Ga", "4b", 0, 0, 0.5], ["S", "8d", 0.25, 0.25, 0.125]], "relaxed_in": "r²SCAN", "starting_structure": "a measured one from the Crystallography Open Database"}, "ground_state": {"method": "r²SCAN", "program": "our DFT code", "energy_above_hull_meV_per_atom": 0, "magnetic_order": "none"}, "notes_on_the_results": {"notes": ["VASP then ran HSE06 on five of the defect's structures and on the perfect cell, with the atoms held. Those are the states that were stable in r²SCAN or might become so, and the hybrid hasn't tested any other charge. The valence-band top is the perfect cell's highest level, moved by r²SCAN's step from its k-point to the true top, and the gap of 2.1 eV is HSE06's by our DFT code.", "As the Fermi level rises through the gap, the defect's charge goes from 0 to −1, then −2, then −3. (0/−1) lies 0.71 eV above the valence-band top and 1.44 eV below the conduction-band bottom. (−1/−2) lies 1.75 eV above the valence-band top and 0.40 eV below the conduction-band bottom. (−2/−3) lies 1.92 eV above the valence-band top and 0.22 eV below the conduction-band bottom. No positive state was found to be stable in the gap (though the crossing (+1/0) lies only 0.09 eV inside the valence band).", "Counting from the valence-band top, the study from r²SCAN's energies, in the same gap, has (+1/0) at 0.40 eV; (0/−1) at 1.03 eV; (−1/−2) at 1.61 eV; (−2/−3) at 2.06 eV.", "At a charge of 0, with one unpaired electron and 59% of the atoms' spin on two S and one Cu, it has 3 S at 2.20 to 2.43 Å, where Ga had 4 S at 2.29 Å, and lies 0.7 Å off the site. At a charge of −1, it has 3 S at 2.21 to 2.44 Å, where Ga had 4 S at 2.29 Å, and lies 0.8 Å off the site. At a charge of −2, with one unpaired electron and 37% of the atoms' spin on one S, it has 2 S at 2.16 to 2.57 Å and 1 Ga at 2.42 Å, where Ga had 4 S at 2.29 Å, and lies 1.3 Å off the site, and one S atom has moved 0.8 Å away from the defect's site. At a charge of −3, it has 2 S at 2.24 to 2.50 Å and 1 Ga at 2.33 Å, where Ga had 4 S at 2.29 Å, and lies 1.4 Å off the site, and one S atom has moved 0.8 Å away from the defect's site.", "That near the conduction-band bottom, and at so high a charge, (−2/−3) may not lie in the gap at all, given the error of the correction for the cell's size.", "The charge −2 is stable by only 0.08 eV, which is within this method's error, so it may not be stable at all."]}, "run_times": {"this_property": ["Our DFT code, r²SCAN single point (8 atoms, 75 k-points): 6 s on 4 vCPUs (AMD EPYC).", "Our DFT code, HSE06 single point (8 atoms, 5×5×5 k-mesh): 29 s on 16 vCPUs (AMD EPYC).", "Our DFT code, r²SCAN single point with band energies (8 atoms, 147 k-points, bands at 4 k-points): 5 s on 4 vCPUs (AMD EPYC).", "Our DFT code, r²SCAN DFPT Γ-point phonons, permittivity and Born charges with their ground state (8 atoms, 147 k-points, 147-point k-mesh for the density and further k-points of its own for the field's response): 31 s on 16 vCPUs (AMD EPYC).", "pydefect, finite-size charge corrections, 34 runs: 2 to 4 s each on 4 vCPUs, summing to 78 s.", "Its runs, timed or not, include those on the perfect crystal, and the semilocal search for the defect's structures."]}}